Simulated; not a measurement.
{"material": "A free film of monoclinic (P2₁/c) HfO2 with (110) faces, 16 layers of cations thick, at its crystal's own lattice, bare", "series": ["A free film of monoclinic (P2₁/c) HfO2 with (110) faces, at its crystal's own lattice, bare. What changes is the thickness.", "A free film of HfO2 with faces that come from the fluorite cube's {110}, 16 layers of cations thick, at its crystal's own lattice, bare. What changes is the phase and its face.", "A free film of a compound in the phase monoclinic (P2₁/c) with (110) faces, 16 layers of cations thick, at its crystal's own lattice, bare. What changes is the compound."], "method": "Plane-wave PAW DFT in VASP 6.6.1, with static nuclei and a 600 eV cutoff, on a neutral periodic film of Hf32O64 with 14 Å of vacuum and a dipole correction. It was cut from the crystal's r²SCAN+rVV10 structure (indexed on a cell of 5.087, 5.183 and 5.249 Å at 90.0°, 99.3° and 90.0°), with a face of 5.249 × 7.262 Å at 96.5°. Energies are on a 2×1 k-mesh that is shifted off Γ. Levels are on a 2×2 one with Γ, which can miss a band's edge, and so are HSE06's energies, as differences from r²SCAN+rVV10's. One-shot HSE06 is HSE06's energy and levels on r²SCAN+rVV10's orbitals, without self-consistency. There is no vibrational energy, substrate or electrode. The learned potential PET-MAD, with an electrostatic term of ours, relaxed 408 arrangements of a face on 2 cuts of the crystal, with the inside held, and then 21 whole films. It also relaxed 1 start made from the forms that like films take at another thickness or strain, in a smaller cell or in a like compound. With steps from PET-MAD, r²SCAN+rVV10 relaxed 1 structure. No larger cell was searched, and no other phase unless this film or a like one fell into it. Every atom was free, with no symmetry. The other functionals' values are single points on that structure and on its crystal's. By our own marks, a film keeps its phase if at most a twentieth of its middle layers' bonds break, as few are new, and as vectors they lie within 0.42 Å of the crystal's on average. A bond that moves by over 1.2 Å counts as broken.", "known_errors": ["r²SCAN+rVV10's bare surface energies, as means over Wulff shapes, against 17 measured on oxides, nearly all by calorimetry on powders: 28% off on average (our mark is 25%), and 7 are too large in size; the changes between them are 79% off (mark 50%), and 37 of 49 go the right way. This missed our marks. The measurements disagree too: monoclinic ZrO2 has 3.45 J/m² by its heat of solution (Radha et al., 2009), and 1.93 by that of adsorbing water (Drazin and Castro, 2015).", "r²SCAN+rVV10's shifts of the outer atoms, against 18 from diffraction on TiO2, Al2O3, MgO and ZnO: 64% off on average (our mark is 40%), and 12 are too large in size; 16 of 18 have the right sign. This missed our marks.", "The crystals' ionisation energies in HSE06, one-shot or self-consistent, against 9 from photoemission on oxides and GaN: 7% off on average (our mark is 10%), and 3 are too large in size; the changes between them are 71% off (mark 50%), and 24 of 27 go the right way. This missed our marks.", "A search with twice the effort, from another seed, found a lower form, by over 0.02 J/m², in 0 of 40 bare films that keep their phase. The largest gain was 0.00 J/m², or 0% of their mean surface energy.", "The records give the forms so found, but a film with no such start may have missed as much.", "In PBEsol, Quantum ESPRESSO's energies for each area differ from VASP's by 1.1% on average, in 82 of our bare films.", "On average over the 348 of our bare HfO2 films that had both, one-shot HSE06 differs from self-consistent HSE06 by 0.3% in the energy for each area, +0.05 eV (+0.6%) in the ionisation energy and +0.13 eV (+2.5%) in the gap.", "Another code, our DFT code, with its own PAW files, puts the polar, antipolar and tetragonal crystals' r²SCAN+rVV10 energies over the monoclinic's within 2.1 meV per cation of VASP's, and within 3.5%."], "thickness_at_the_crystal's_density_nm": 2.88, "r²SCAN+rVV10_phase": "Of the 112 bonds that its middle has as cut, it has broken 0, and it has made 0 new. As vectors they lie 0.01 Å from the crystal's. The coordination there is 6.8. So it keeps its phase.", "energies": {"about": "The film's energy over that of its crystal, for the area of its two faces, so it's their mean.", "surface_energy_J_per_m2": {"r²SCAN+rVV10": 1.903, "r²SCAN": 1.664, "PBEsol": 1.531, "LDA": 1.72, "one-shot HSE06": 1.517, "spread_as_percent_of_the_main_value": 20}, "the_compound's_usual_phase": "monoclinic (P2₁/c)", "the_film's_energy_over_that_phase's_crystal_meV_per_cation": {"r²SCAN+rVV10": 281.1, "r²SCAN": 245.8, "PBEsol": 226.2, "LDA": 254.1, "one-shot HSE06": 224.2}}, "r²SCAN+rVV10_stress": {"about": "The film's stress beyond its crystal's, as the mean of its two faces. It's positive where a face would shrink, and x is along the cell's first axis.", "surface_stress_N_per_m": {"xx": -2.29, "yy": 1.62, "xy": 0.24}}, "levels_eV": {"the_top's_vacuum_over_the_bottom's": {"r²SCAN+rVV10": 0.0, "r²SCAN": 0.0, "PBEsol": 0.0, "LDA": 0.0}, "about_the_edges": "Against the vacuum beside each face. The film's own edges are its last filled and first empty levels, wherever in the film they lie. The crystal's edges are those of the bulk, placed by the mean potential at the middle layers' cations, so they leave out surface states and confinement.", "the_film's_own_edges": {"r²SCAN+rVV10": {"top": {"ionisation_energy": 6.08, "electron_affinity": 1.77}, "bottom": {"ionisation_energy": 6.09, "electron_affinity": 1.78}, "gap": 4.31}, "one-shot HSE06": {"top": {"ionisation_energy": 6.83, "electron_affinity": 1.51}, "bottom": {"ionisation_energy": 6.84, "electron_affinity": 1.51}, "gap": 5.32}}, "the_crystal's_edges": {"r²SCAN+rVV10": {"top": {"ionisation_energy": 6.21, "electron_affinity": 1.65}, "bottom": {"ionisation_energy": 6.21, "electron_affinity": 1.66}, "gap": 4.56}, "one-shot HSE06": {"top": {"ionisation_energy": 6.94, "electron_affinity": 1.19}, "bottom": {"ionisation_energy": 6.95, "electron_affinity": 1.2}, "gap": 5.75}}}, "r²SCAN+rVV10_structure": {"about": "Coordinations are Hoppe's effective ones, with their weighted bond lengths. An anion's charge is Bader's, with its hydrogens'. A face's anions are those down to 1.2 Å under its outer layer of cations.", "space_group_within_0.05_A": "P-1", "its_cut_leaves_two_like_faces": true, "the_crystal": {"coordination": 6.8, "bond_A": 2.125, "bader_charge_e": 2.65, "anions": ["4 O on 3 cations at 2.08 Å, -1.30 e", "4 O on 4 cations at 2.19 Å, -1.35 e"]}, "layers_of_cations_from_the_top": {"coordination": [5.3, 6.5, 6.7, 6.7, 6.8, 6.8, 6.8, 6.8, 6.8, 6.8, 6.8, 6.8, 6.7, 6.7, 6.5, 5.3], "bond_A": [2.063, 2.122, 2.117, 2.124, 2.124, 2.125, 2.125, 2.125, 2.125, 2.125, 2.125, 2.124, 2.124, 2.117, 2.122, 2.063], "bader_charge_e": [2.58, 2.63, 2.65, 2.65, 2.65, 2.65, 2.65, 2.65, 2.65, 2.65, 2.65, 2.65, 2.65, 2.65, 2.63, 2.58]}, "spacings_between_them_A": [1.259, 2.249, 1.439, 2.132, 1.491, 2.108, 1.5, 2.104, 1.501, 2.108, 1.491, 2.132, 1.44, 2.249, 1.259], "their_changes_from_the_crystal's_percent": [-16.3, 7.0, -4.3, 1.4, -0.9, 0.3, -0.2, 0.1, -0.2, 0.3, -0.9, 1.4, -4.3, 7.0, -16.3], "each_face's_anions_and_any_foreign_ones_inside": {"top": ["1 O on 2 cations at 1.98 Å, -1.25 e", "4 O on 3 cations at 2.10 Å, -1.31 e"], "bottom": ["1 O on 2 cations at 1.98 Å, -1.25 e", "4 O on 3 cations at 2.10 Å, -1.31 e"]}, "cell_A": [[5.249, 0.0, 0.0], [-0.822, 7.215, 0.0], [0.0, 0.0, 41.4]], "fractional_positions": {"O": "0.0393 0.4536 0.8304; 0.5656 0.4697 0.8288; 0.1682 0.8595 0.8271; 0.6905 0.9497 0.8212; 0.4237 0.1908 0.7951; 0.9377 0.2601 0.7811; 0.5684 0.6789 0.7795; 0.0622 0.6677 0.7768; 0.1438 0.9723 0.7453; 0.6468 0.9859 0.7432; 0.2842 0.3779 0.7412; 0.7981 0.4632 0.7261; 0.4956 0.7013 0.7097; 0.0103 0.7950 0.6943; 0.6554 0.1820 0.6917; 0.1571 0.1893 0.6905; 0.2245 0.4905 0.6579; 0.7267 0.5007 0.6564; 0.3731 0.8872 0.6540; 0.8884 0.9816 0.6379; 0.5756 0.2166 0.6232; 0.0902 0.3121 0.6072; 0.7372 0.6976 0.6049; 0.2385 0.7065 0.6035; 0.3064 0.0072 0.5707; 0.8079 0.0165 0.5692; 0.4552 0.4021 0.5669; 0.9704 0.4979 0.5507; 0.6557 0.7322 0.5364; 0.1707 0.8284 0.5202; 0.8183 0.2136 0.5179; 0.3198 0.2227 0.5163; 0.3874 0.5235 0.4837; 0.8889 0.5326 0.4821; 0.5364 0.9177 0.4798; 0.0513 0.0139 0.4636; 0.7366 0.2482 0.4493; 0.2519 0.3440 0.4331; 0.8992 0.7296 0.4308; 0.4008 0.7390 0.4293; 0.4686 0.0396 0.3965; 0.9699 0.0485 0.3951; 0.6169 0.4339 0.3928; 0.1316 0.5295 0.3768; 0.8189 0.7645 0.3621; 0.3341 0.8588 0.3460; 0.9805 0.2453 0.3436; 0.4827 0.2556 0.3421; 0.5500 0.5566 0.3095; 0.0517 0.5639 0.3083; 0.6967 0.9511 0.3057; 0.2113 0.0446 0.2903; 0.9088 0.2827 0.2739; 0.4227 0.3679 0.2588; 0.0599 0.7600 0.2568; 0.5630 0.7736 0.2547; 0.6446 0.0782 0.2232; 0.1384 0.0669 0.2205; 0.7689 0.4857 0.2189; 0.2828 0.5549 0.2049; 0.0162 0.7961 0.1788; 0.5386 0.8861 0.1729; 0.1410 0.2761 0.1712; 0.6674 0.2921 0.1696", "Hf": "0.7510 0.2367 0.8211; 0.8467 0.6939 0.8180; 0.2869 0.4430 0.7911; 0.3651 0.9112 0.7872; 0.8347 0.7412 0.7373; 0.9291 0.2112 0.7324; 0.3743 0.9537 0.7024; 0.4589 0.4265 0.6978; 0.9198 0.2550 0.6508; 0.0096 0.7282 0.6463; 0.4548 0.4699 0.6149; 0.5427 0.9433 0.6102; 0.0018 0.7706 0.5640; 0.0905 0.2443 0.5593; 0.5358 0.9857 0.5278; 0.6242 0.4595 0.5231; 0.0830 0.2866 0.4769; 0.1713 0.7604 0.4722; 0.6166 0.5018 0.4407; 0.7053 0.9755 0.4360; 0.1645 0.8028 0.3898; 0.2524 0.2762 0.3851; 0.6975 0.0178 0.3537; 0.7874 0.4910 0.3492; 0.2481 0.3195 0.3022; 0.3327 0.7923 0.2976; 0.7778 0.5347 0.2676; 0.8722 0.0047 0.2627; 0.3416 0.8346 0.2128; 0.4198 0.3028 0.2089; 0.8600 0.0519 0.1820; 0.9556 0.5091 0.1788"}}, "run_times": ["a crystal's r²SCAN+rVV10 relaxation in VASP, with steps from PET-MAD (12 atoms): 473 s on 16 vCPUs (AMD EPYC).", "a search of the faces with the learned potential PET-MAD, 3 runs (96 atoms): 174 to 281 s each on 16 vCPUs (AMD EPYC, Intel Xeon).", "a film's r²SCAN+rVV10 relaxation in VASP, with steps from PET-MAD (96 atoms): 984 s on 32 vCPUs (AMD EPYC).", "relaxations with the learned potential PET-MAD, 2 runs (96 atoms): 32 to 51 s each on 8 vCPUs (AMD EPYC).", "a film's single points in VASP, in r²SCAN+rVV10, r²SCAN, PBEsol and the LDA, with Bader's charges by critic2 (96 atoms): 1,020 s on 32 vCPUs (Intel Xeon).", "a film's one-shot HSE06 single point in VASP, after one in r²SCAN+rVV10 (96 atoms): 2,072 s on 32 vCPUs (AMD EPYC).", "a crystal's single points in VASP, in r²SCAN+rVV10, r²SCAN, PBEsol and the LDA, with Bader's charges by critic2 (12 atoms): 161 s on 8 vCPUs (AMD EPYC).", "a crystal's one-shot HSE06 single point in VASP, after one in r²SCAN+rVV10, 2 runs (12 atoms): 135 to 168 s each on 8 vCPUs (AMD EPYC).", "a crystal's single points in VASP, in r²SCAN+rVV10, r²SCAN, PBEsol and the LDA, with Bader's charges by critic2 (12 atoms): 176 s on 16 vCPUs (AMD EPYC)."]}